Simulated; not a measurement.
{"formula": "Lu2O3", "space_group": "Ia-3", "property": "point defect", "of": {"defect": "F on O's site"}, "method": {"name": "r²SCAN supercell at one k-point, searched from several starting structures in PBEsol, corrected for its size, and set against HSE06's band edges", "program": "VASP 6.6.1, with our DFT code for the band edges and the permittivity, and pydefect 0.10.1 for the correction", "known_error": "Twenty donors' levels were 0.15 eV from measured ones on average, but the seven deeper than 0.1 eV were 0.4 off and the worst 1.4; formation energies were 0.5 eV off for Schottky and Frenkel pairs, nearly all in halides, and a like calculation of neutral oxygen vacancies was 0.8 eV off."}, "notes": ["The remaining notes are on the crystal's structure and ground state.", "The gap in r²SCAN is typically 20 to 30% too narrow, by our tests."], "caution": "Some of these results are doubtful; see the notes after them.", "structure": {"cell": {"a": 10.359}, "sites": [["Lu", "8a", 0, 0, 0], ["Lu", "24d", 0.2831, 0, 0.25], ["O", "48e", 0.0975, 0.1417, 0.6299]], "relaxed_in": "r²SCAN", "starting_structure": "a calculated one from the Materials Project"}, "values": {"host_band_gap_eV": 5.36, "stable_charges": [1, 0], "further_charges_may_be_stable": true, "transition_levels": [{"charges": "+1/0", "above_valence_band_eV": null, "below_conduction_band_eV": null}], "formation_energy_with_fermi_level_at_valence_band_top_eV": {"+1": -4.04, "0": null, "-1": 6.51}, "formation_energy_with_fermi_level_in_mid_gap_eV": -1.36, "growth_for_these_energies": {"favours_the_defect": "most", "chemical_potentials_from_elements_at_0_K_eV": {"F": -6.01, "O": -6.43}, "in_equilibrium_with": ["elemental Lu", "solid LuOF from the Materials Project"]}, "unpaired_electrons": {"+1": 0, "0": 1}}, "ground_state": {"method": "r²SCAN", "program": "our DFT code", "energy_above_hull_meV_per_atom": 0, "magnetic_order": "none"}, "notes_on_the_results": {"notes": ["Charges from +1 to −1 were calculated, in a supercell of 80 atoms whose images lie 10.4 Å apart. There, at one mean-value k-point, away from Γ, VASP relaxed 16 defect structures with PBEsol, and then, with r²SCAN, the best at each charge that the defect held. A relaxation stops, often at its first step in the second functional, once it is predicted to gain under 4 meV more in the first or 8 meV in the second, and that gain is counted. One that runs out of steps may have up to 50 meV left. The size correction (after Kumagai and Oba) uses a static permittivity of 12.6.", "Aligned by the mean electrostatic potential, HSE06's valence-band top lies 0.98 eV below r²SCAN's, and its conduction-band bottom 0.27 eV above r²SCAN's, whose gap is 4.10 eV with the supercell's settings. Unless it is said below, a deep level stays put while those edges move, so its depth changes by that edge's shift.", "With r²SCAN, VASP also ran the states that are stable or nearly so in a larger supercell, of 160 atoms whose images lie 14.6 Å apart, but not every run there finished and came to rest. So they all keep the first cell's energies.", "It isn't known whether the defect can turn negative.", "At a charge of +1, it has 4 Lu at 2.29 to 2.44 Å, where O had 4 Lu at 2.19 to 2.29 Å. At a charge of 0 the defect has the localised electron. 26% of its orbital is on one Lu, with 34% in all on three more Lu nearby. The first Lu's 5 bonds to O, of 2.14 to 2.26 Å, change by between −0.02 and +0.07 Å, and its bond to F, of 2.34 Å, lengthens by 0.22 Å. The Lu moves 0.21 Å relative to those neighbours.", "At a charge of −1 it or the atoms near it can rearrange, but the best such structure that was found misses being stable by 0.35 eV where it comes nearest: it has 3 Lu at 2.13 to 2.32 Å, where O had 4 Lu at 2.19 to 2.29 Å (of which 1 Lu is now 3.19 Å away), and lies 0.9 Å off the site.", "The following capture's numbers are only for information, and aren't settled, since the energy of one of its two charges isn't. At a charge of 0 the defect can capture a hole from the valence-band top, which frees 4.84 eV. The atoms then move, by 4.0 amu^½ Å in mass-weighted distance, and give 1.26 eV to phonons, so the emission peaks at 3.58 eV. Of that relaxation, 0.31 eV is the correction for the cell's size, mostly for the ions' polarisation beyond it. The motion and its forces are only those within the cell. By the forces that set off that motion, the phonons' mean energy is 46 meV, and so the Huang–Rhys factor is 28. That makes the band 0.57 eV wide at half its height in the cold, and 0.67 eV at 300 K. The two states' parabolas cross 2.5 eV up, which is the classical barrier to capture without light. Any error in HSE06's gap passes into these energies.", "At a charge of 0 the electron is loosely trapped. In our tests such ones came out up to 1.1 eV deeper than in HSE06, so that charge's energy and levels aren't settled.", "These numbers aren't settled, and are only for information. With the Fermi level at the valence-band top, the formation energy came out at 0.81 eV at a charge of 0. A localised carrier's energy is from an orbital of the distorted cell without it, and moves with its band edge from r²SCAN to HSE06. Counted from the valence-band top, the runs put the level (+1/0) at 4.84 eV.", "F₂ and O₂ are taken as no richer than at 1000 K and 1 bar, and all else is at 0 K. With the Fermi level less than 4.04 eV above the valence-band top its energy is below zero, so it would form until it had pushed the Fermi level back.", "Only the nearest neighbours are listed, so longer bonds may be left out. HSE06 often makes so wide a gap too narrow, by a few tenths of an eV or, in the widest, by over 2 eV, so levels may lie further from one edge or both than is given, and one just inside the true gap may be missed. The edges' error also passes into the formation energies of charged states, and of those with a shallow or localised carrier.", "The remaining notes are on the crystal's structure and ground state.", "Only estimates put some other structures of this formula higher, so one may still be lower. They rest partly on a stored DFT result in our DFT code's r²SCAN+rVV10, shifted by a fit to the scale of our DFT code's r²SCAN, and partly on a structure that a learned potential relaxed, and DFT didn't."]}, "run_times": {"this_property": ["Our DFT code, r²SCAN single point (40 atoms, 3×3×3 k-mesh): 17 s on 4 vCPUs (AMD EPYC).", "Our DFT code, HSE06 single point with band energies (40 atoms, 3×3×3 k-mesh, bands at 3 k-points): 3.6 min on 32 vCPUs (AMD EPYC).", "Our DFT code, r²SCAN single point with band energies (40 atoms, 32 k-points, bands at 4 k-points): 18 s on 4 vCPUs (AMD EPYC).", "Our DFT code, r²SCAN DFPT Γ-point phonons, permittivity and Born charges with their ground state (40 atoms, 3×3×3 k-mesh, further k-points of its own for the field's response): 3.4 min on 16 vCPUs (AMD EPYC).", "pydefect, finite-size charge corrections, 24 runs: 2 to 5 s each on 4 vCPUs, summing to 62 s.", "Its runs, timed or not, include those on the perfect crystal, and any on an element, but not those behind its hull of competing phases."]}}